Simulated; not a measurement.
{"formula": "KGaO2", "space_group": "Pbca", "property": "relaxed structure and formation energy", "method": {"name": "r²SCAN", "program": "dft", "known_error": "On oxides and halides in our tests, it missed measured formation enthalpies by 0.07 eV per atom and volumes by 1% on average. Its competing phases and elements may have used any of our builds. Put on one zero, their energies agreed within 0.13 meV per atom in nine of ten, but about one magnetic run in fifty ended in another state."}, "notes": ["The hull is built from a list of measured and predicted phases of these elements, in the same method. Most of those were relaxed by a learned potential and then loosely by DFT, which in a few left the potential's cell as it was.", "A label such as K1 counts that element's sites, in the structure's order.", "The formation energy is relative to bcc K, α-Ga and O₂ molecules.", "The relaxed crystal is itself among the listed phases, one from the Materials Project.", "The gap in r²SCAN is typically 20 to 30% too narrow, by our tests."], "caution": "Some of these results are doubtful; see the notes after them.", "structure": {"cell": {"a": 5.507, "b": 11.045, "c": 15.817}, "sites": [["K", "8c", 0.3016, 0.2341, 0.1834], ["K", "8c", 0.2571, 0.4831, 0.0613], ["Ga", "8c", 0.2848, 0.2368, 0.4355], ["Ga", "8c", 0.2631, 0.0088, 0.811], ["O", "8c", 0.0585, 0.0212, 0.2143], ["O", "8c", -0.0773, 0.8024, -0.0144], ["O", "8c", 0.1684, 0.6665, 0.8422], ["O", "8c", 0.1509, 0.092, 0.3992]], "relaxed_in": "r²SCAN", "before_relaxation": {"source": "a calculated one from the Materials Project", "space_group": "Pbca", "cell": {"a": 5.461, "b": 10.942, "c": 16.302}, "sites": [["K", "8c", 0.2401, 0.242, 0.1887], ["K", "8c", 0.2449, 0.5027, 0.0636], ["Ga", "8c", 0.2081, 0.2293, 0.4379], ["Ga", "8c", 0.2159, 0.0215, 0.8131], ["O", "8c", 0.105, 0.0065, 0.2192], ["O", "8c", 0.1192, 0.7482, 0.0335], ["O", "8c", 0.2278, 0.6827, 0.8439], ["O", "8c", 0.239, 0.0664, 0.4079]]}}, "values": {"formation_energy_eV_per_atom": -2.046, "energy_above_hull_meV_per_atom": 0, "cohesive_energy_eV_per_atom": 4.39, "band_gap_eV": 3.91, "gap_is_direct": false, "least_direct_gap_eV": 3.92, "density_g_per_cm3": 3.89, "volume_Å3_per_atom": 15.03, "magnetic_order": "none", "dimensions_of_bonding": 3, "is_polar": false, "nearest_neighbours_Å": {"Ga–O": 1.84, "K–O": 2.62}, "neighbours": {"K1": "8 O at 2.75 to 3.30 Å and 1 Ga at 3.26 Å [1 more O at 3.56 Å]", "K2": "6 O at 2.62 to 3.25 Å and 1 Ga at 3.14 Å [1 more O at 3.39 Å]", "Ga1 and Ga2": "4 O at 1.84 to 1.85 Å [GaO₄ tetrahedron, angles 106 to 115°]", "O1": "2 Ga at 1.85 Å (131° apart) and 4 K (2 at 2.66 to 2.75 and 2 at 3.19 to 3.30 Å)", "O2 and O4": "2 Ga at 1.84 to 1.85 Å (131 to 138° apart) and 3 K at 2.62 to 2.97 Å", "O3": "2 Ga at 1.84 and 1.85 Å (137° apart) and 4 K at 2.75 to 3.25 Å"}, "shortest_distances_of_other_pairs_Å": {"K–K": 3.33, "Ga–Ga": 3.36}, "lowest_mixture_of_other_formulas": [{"formula": "K3GaO3", "space_group": "C2/m", "share_of_atoms": 0.547, "formation_energy_eV_per_atom": -1.777, "structure_is_from": "the Materials Project"}, {"formula": "KGa11O17", "space_group": "P6_3/mmc", "share_of_atoms": 0.453, "formation_energy_eV_per_atom": -2.089, "structure_is_by_analogy": true}], "energy_above_that_mixture_meV_per_atom": -128}, "measured": ["Measured: density 3.78 g/cm³.", "Measured: volume 15.07 Å³/atom (diffraction)."], "notes_on_the_results": {"notes": ["DFT reaches this structure both by itself and after a learned potential has taken the relaxation's first steps. No distortion of lower symmetry was looked for, except any that an order of spins or orbitals brings, so the crystal may be unstable against one.", "The crystal's relaxation moved far from the starting structure.", "Through its 4 O, each Ga shares corners with 4 Ga (Ga–O–Ga 131 to 138°). That count leaves out K.", "Another structure of this formula, one built by analogy with a form of NaGaO₂, in space group Pna2_1, lies 10 meV per atom above the crystal.", "No moments survive from a start with parallel spins.", "The band gap is indirect, from a point near k = (0.4, 0, 0) to Γ. The least direct gap lies at Γ. Here k is in the reciprocal axes of the conventional cell."]}, "run_times": {"relaxation_and_ground_state": ["The learned potential PET-MAD, first guess at the structure, which DFT may not use (64 atoms): 30 s on 4 vCPUs (AMD EPYC).", "r²SCAN single point, 3 runs (64 atoms): from 24 s (12 k-points, spin-polarised) to 41 s (48 k-points) on 16 vCPUs (Intel Xeon), summing to 1.7 min.", "r²SCAN relaxation, 3 runs (64 atoms): from 20 s (8 k-points, 4 steps) to 65 s (12 k-points, 13 steps) on 16 vCPUs (Intel Xeon), summing to 1.8 min.", "r²SCAN single point with band energies, 2 runs (64 atoms, 8 k-points): 28 s (bands at 40 k-points) and 28 s (bands at 11 k-points) on 16 vCPUs.", "Together these used 72 vCPU-minutes."]}}